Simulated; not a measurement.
{"formula": "KNaNbBr6", "space_group": "P-31c", "property": "magnetic ground state among collinear orders", "method": {"name": "r²SCAN+rVV10", "program": "dft", "known_error": "On insulators without a U in our tests, it told rightly whether a magnet has a net moment or is an antiferromagnet in 124 of 135, missed measured ordered moments by 0.4 μB on average, and gave an order to 9 of 22 that really have none. Its competing phases and elements may have used any of our builds. Put on one zero, their energies agreed within 0.13 meV per atom in nine of ten, but about one magnetic run in fifty ended in another state."}, "notes": ["The moments are spins alone, and a site's is that within a sphere whose radius is about 0.4 of its atom's shortest bond. That holds only a third to three quarters of a 4d or 5d ion's spin.", "Without a U, the gap in r²SCAN+rVV10 of a compound with moments on an open d shell can be several times too narrow."], "caution": "Some of these results are doubtful; see the notes after them.", "structure": {"cell": {"a": 7.221, "c": 13.185}, "sites": [["K", "2b", 0, 0, 0], ["Na", "2c", "1/3", "2/3", 0.25], ["Nb", "2d", "2/3", "1/3", 0.25], ["Br", "12i", 0.0347, 0.3856, 0.6353]], "relaxed_in": "r²SCAN+rVV10", "starting_structure": "a calculated one from the Alexandria database"}, "values": {"magnetic_order": "ferromagnetic", "kind_of_order_is_decided_in_this_method": false, "net_moment_μB_per_formula_unit": 1.0, "magnetisation_T": 0.039, "site_moments_μB": {"Nb": 0.7}, "list_of_orders_from_another_structure_or_filling": [{"order": "parallel spins", "energy_meV_per_magnetic_atom": 0}, {"order": "spins opposed in half of the Nb–Nb pairs at 7.22 Å and all at 7.77 Å", "energy_meV_per_magnetic_atom": 0.5}, {"order": "spins opposed in half of the Nb–Nb pairs at 7.22 Å and none at 7.77 Å", "energy_meV_per_magnetic_atom": 0.8}, {"order": "spins opposed in none of the Nb–Nb pairs at 7.22 Å and all at 7.77 Å", "energy_meV_per_magnetic_atom": 0.9}, {"order": "spins opposed in all of the Nb–Nb pairs at 7.22 Å and none at 7.77 Å", "energy_meV_per_magnetic_atom": 2.2}]}, "ground_state": {"method": "r²SCAN+rVV10", "program": "dft", "energy_above_hull_meV_per_atom": 52}, "notes_on_the_results": {"notes": ["By their coarse meshes of k-points, the list's energies can be several meV off.", "The runs in the list of orders had another structure, spin state or filling of the orbitals than the ground state, so their energies don't measure the coupling of its spins.", "The magnetic order is undecided, since the lowest states are too close to rank with confidence. One of them has opposed spins and no net moment, and the values are for another.", "This is the lowest state found from 15 collinear starts. The list's distances and energies, per Nb, are from rougher runs with fewer k-points, on one structure close to the final one. With the two compared states relaxed and with the full k-points, the best other state (spins opposed in half of the pairs at 7.22 Å and none at 7.77 Å) lies 0.5 meV per Nb higher. In the rougher runs, an opposed order at +0.5 meV per Nb has a gap in r²SCAN+rVV10 that is 0.20 eV wider than parallel spins'. The list leaves out further states, from +2.5 up.", "Parallel spins gain 108 meV per Nb on leaving the crystal's symmetry, under which the electrons share a degenerate level's orbitals equally. That comes from filling some of those orbitals rather than others, together with the distortion, and mostly from the filling if the atoms hardly move.", "A distortion to a lower symmetry strains the crystal by up to 0.4% and shifts atoms by up to 0.03 Å, which is averaged out in the structure that is given. Before that averaging, Nb has 6 Br (2 at 2.57, 2 at 2.59 and 2 at 2.60 Å)."]}}